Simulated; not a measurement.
{"formula": "La2Ru2Al3", "space_group": "C2/m", "property": "optical response and colour of a metal", "method": {"name": "r²SCAN", "program": "dft", "known_error": "In our tests on 21 metals, its reflectance near 633 nm missed the measured one by 4 percentage points in the median, but by 19 to 28 in copper, TiN and AuAl₂, and in an earlier test by 38 in VN."}, "notes": ["The spectrum is that of independent particles, without local fields or spin–orbit coupling. The free electrons' damping isn't calculated, but taken as 0.1 eV. The transitions between bands are smeared by 0.1 eV, and their lifetimes, which would smooth peaks and dips, are left out.", "A reflectance is a flat surface's at normal incidence, and the colour is that of its mirror reflection in daylight. They and ε are means over polarisations. The film is free-standing and has that mean ε, and the sunlight is AM1.5G. The sphere is far smaller than the wavelength, and a value for a range is a mean over photon energy.", "r²SCAN misplaces the f levels of La, so the transitions from or to them are unreliable.", "The lowest plasmon is taken as the first energy at which ε₁ rises through zero with an ε₂ under 2, or under 5 if that zero is sharp. The strongest peak of energy loss can lie far higher. Over 8 eV ε₁ often grazes zero, so the plasmon can be many eV wide, and another zero could have counted. Its energy hasn't been tested against measurement."], "structure": {"cell": {"a": 10.575, "b": 4.082, "c": 7.559, "beta": 116.91}, "sites": [["La", "4i", 0.3613, 0, 0.2416], ["Ru", "4i", 0.3774, 0, 0.79], ["Al", "2a", 0, 0, 0], ["Al", "4i", 0.1515, 0, 0.4358]], "relaxed_in": "r²SCAN", "starting_structure": "a calculated one from the Alexandria database"}, "values": {"unscreened_plasma_energy_of_free_electrons_eV": 3.02, "least_unscreened_plasma_energy_over_polarisations_eV": 2.38, "polarisation_of_plasmon_and_onset": "in the direction in which the crystal conducts best", "lowest_plasmon_eV": 13.71, "interband_onset_eV": null, "reflectance_percent": {"450 nm": 52, "550 nm": 53, "633 nm": 57, "650 nm": 57}, "permittivity_at_633_nm": {"ε1": -1.6, "ε2": 21}, "interband_ε2": {"0.5 eV": 59, "0.75 eV": 42, "1 eV": 39, "1.25 eV": 33, "1.5 eV": 27, "2 eV": 20, "3 eV": 14, "5 eV": 6.9}, "plasmonic_quality_−ε1/ε2_at_633_nm": 0.08, "colour_CIELAB": {"L*": 78, "a*": 2, "b*": 2, "C*": 3}, "sunlight_absorbed_by_an_opaque_piece_percent": 42, "daylight_through_a_10_nm_film_percent": 24, "width_of_hyperbolic_range_eV": 0.0, "absorption_of_a_small_sphere_in_water_um2_per_um3": {"400 to 700 nm": 15, "700 to 1350 nm": 4.5}, "mean_interband_ε2_from_800_to_2500_nm": 39}, "ground_state": {"method": "r²SCAN", "program": "dft", "energy_above_hull_meV_per_atom": 29, "magnetic_order": "none"}, "notes_on_the_results": {"notes": ["The free electrons' plasma energy is 3.02 eV (3.7 along b, 2.8 at 4° from a and 2.4 nearly perpendicular to the ab plane). The plasmon is given for light polarised in the direction in which the crystal conducts best. With the transitions between bands, the lowest plasmon lies at 13.71 eV, where that polarisation's ε₁ rises through zero and ε₂, with the free electrons' part, is 0.77.", "For light polarised in the direction in which the crystal conducts best, the ε₂ of the transitions between bands is already over 1 at 0.3 eV, the lowest energy that is looked at, so no onset is given. A clear window, in which it stays under 1 just above the plasmon, is looked for only where the plasmon lies under 5 eV.", "At 633 nm, by axis, ε is −9.2 + 20i along b, −0.28 + 19i perpendicular to the ab plane and 4.7 + 25i along a. Depending on the polarisation, the reflectance runs from 52 to 64%, a contrast of 12 points.", "The absorption of a small sphere of it in water has no strong, clear peak between 0.5 and 5 eV, but rises to 77 μm² per μm³ by 5 eV. The sphere's plasmon needs ε₁ near −3.5 and a small ε₂.", "From 0.42 eV to 2.83 eV, ε₁ is negative for one polarisation and positive for another, and that is the widest of several such stretches. But to count as hyperbolic it has to be larger in size than ε₂ in both, and no such range is 0.05 eV wide. Within that stretch it comes nearest at 1.00 eV, where ε is −18 + 50i along b and 17 + 30i at 51° from c."]}, "run_times": {"this_property": ["r²SCAN single point with independent-particle optics (7 atoms, 450 k-points, 109 bands, k·p interpolation between the k-points): 99 s on 4 vCPUs (AMD EPYC)."]}}